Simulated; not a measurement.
{"formula": "LaMg2Au4Zn", "space_group": "R-3m", "property": "Mössbauer parameters", "of": {"nucleus": "197Au"}, "method": {"name": "r²SCAN", "program": "dft", "known_error": "Those of linear gold(I) were 11 to 38% too small, and those of square-planar gold(III) up to 1.9 mm/s off, most of all where the measured one is near zero."}, "notes": ["Spin–orbit coupling is left out, which can move the gradients at and beside Au. In our tests it moved some heavy elements' by next to nothing, and Bi's in Bi₂Se₃ by over half.", "The line was fitted to shifts from −1.47 to +2.45 mm/s, so one outside that range may be further off."], "structure": {"cell": {"a": 4.528, "c": 27.216}, "sites": [["La", "3a", 0, 0, 0], ["Mg", "6c", 0, 0, 0.2351], ["Au", "6c", 0, 0, 0.1315], ["Au", "6c", 0, 0, 0.4004], ["Zn", "3b", 0, 0, 0.5]], "relaxed_in": "r²SCAN", "starting_structure": "a calculated one from the Alexandria database"}, "values": {"sites": {"Au1": {"isomer_shift_mm_per_s": null, "quadrupole_splitting_mm_per_s": 0.53, "Vzz_1e21_V_per_m2": 4.96, "asymmetry": 0, "Vzz_axis": "along c (towards a neighbouring Mg)"}, "Au2": {"isomer_shift_mm_per_s": null, "quadrupole_splitting_mm_per_s": -0.35, "Vzz_1e21_V_per_m2": -3.28, "asymmetry": 0, "Vzz_axis": "along c (towards a neighbouring Zn)"}}}, "ground_state": {"method": "r²SCAN", "program": "dft", "energy_above_hull_meV_per_atom": 72, "magnetic_order": "none"}, "notes_on_the_results": {"notes": ["The parameters are for atoms at rest. Velocities are for the γ ray of 77.3 keV. The splitting has the sign of eQVzz, for the ground level's tabulated quadrupole moment Q of +547 mb (Stone, IAEA, INDC(NDS)-0833, 2021). A site's number counts its element's sites in the structure's order.", "At Au1 the isomer shift comes out as +3.52 mm/s.", "At Au2 the isomer shift comes out as +6.59 mm/s.", "By Löwdin's projections in the DFT code, Au1's d orbitals hold 9.80 electrons, and dxy + dx²−y² − (dxz + dyz)/2 − dz² is 0.00, with z along the axis of Vzz; Au2's d orbitals hold 9.71 electrons, and dxy + dx²−y² − (dxz + dyz)/2 − dz² is 0.00, with z along the axis of Vzz. These counts move charge from anions to cations, so they compare only between sites with like neighbours, and to about 0.03 electron. A positive imbalance makes Vzz more positive, but uneven p orbitals, which aren't counted, often outweigh it.", "The isomer shift is against a source in Pt, from the density at the nucleus by a straight line that is fitted to the measured shifts of 12 sites. It misses those by nearly a fifth of their range, so the shift isn't given as a value."]}, "run_times": {"this_property": ["r²SCAN single point with electric field gradients (8 atoms, 2,700 k-points): 3.0 min on 4 vCPUs (Intel Xeon).", "r²SCAN single point with electric field gradients on a coarser k-mesh as a check (8 atoms, 1,372 k-points): 65 s on 4 vCPUs (Intel Xeon).", "r²SCAN single point (8 atoms, 578 k-points): 28 s on 4 vCPUs (AMD EPYC).", "Together these used 18 vCPU-minutes."]}}